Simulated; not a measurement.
{"formula": "Ba3Pd6Al2", "space_group": "Im-3m", "property": "relaxed structure and formation energy", "method": {"name": "r²SCAN", "program": "dft", "known_error": "On alloys and other crystals with few anions or none in our tests, it missed measured formation enthalpies by 0.05 eV per atom and volumes by 1.5% on average. Its competing phases and elements may have used any of our builds. Put on one zero, their energies agreed within 0.13 meV per atom in nine of ten, but about one magnetic run in fifty ended in another state."}, "notes": ["A learned potential took the relaxation's first steps, and DFT finished it. No distortion of lower symmetry was looked for, except any that an order of spins or orbitals brings, so the crystal may be unstable against one.", "In our tests the cohesive energies of 22 transition metals missed by 0.4 eV per atom on average, and a compound carries its elements' errors in proportion.", "The states at the Fermi level are averaged over about 0.1 eV.", "The formation energy is relative to bcc Ba, fcc Pd (ferromagnetic in r²SCAN, unlike the real metal; the moments lower that metal by about 10 meV per Pd atom) and fcc Al."], "structure": {"cell": {"a": 9.972}, "sites": [["Ba", "12e", 0.3015, 0, 0], ["Pd", "24h", 0, 0.3183, 0.3183], ["Al", "8c", 0.25, 0.25, 0.25]], "relaxed_in": "r²SCAN", "before_relaxation": {"source": "a guess, made by putting other elements into a known structure and scaling its cell", "space_group": "Im-3m", "cell": {"a": 10.024}, "sites": [["Ba", "12e", 0.3021, 0, 0], ["Pd", "24h", 0, 0.3215, 0.3215], ["Al", "8c", 0.25, 0.25, 0.25]]}}, "values": {"formation_energy_eV_per_atom": -0.614, "cohesive_energy_eV_per_atom": 4.06, "band_gap_eV": 0.0, "states_at_fermi_level_per_eV_per_atom": 0.51, "unenhanced_sommerfeld_coefficient_mJ_per_K2_per_mol_of_atoms": 1.19, "density_g_per_cm3": 7.4, "volume_Å3_per_atom": 22.54, "magnetic_order": "antiferromagnetic", "kind_of_order_is_decided_in_this_method": false, "net_moment_μB_per_formula_unit": 0.0, "dimensions_of_bonding": 3, "is_polar": false, "nearest_neighbours_Å": {"Pd–Al": 2.67, "Ba–Pd": 3.18}, "neighbours": {"Ba": "8 Pd (4 at 3.18 and 4 at 3.24 Å) and 4 Al at 3.56 Å", "Pd": "2 Al at 2.67 Å, 4 Pd at 2.90 Å and 4 Ba (2 at 3.18 and 2 at 3.24 Å)", "Al": "6 Pd at 2.67 Å and 6 Ba at 3.56 Å [icosahedron]"}, "shortest_distances_of_other_pairs_Å": {"Ba–Ba": 3.96}, "energy_above_hull_meV_per_atom": null}, "notes_on_the_results": {"notes": ["Relaxing this order promised next to no gain, so its structure is the one that was relaxed without spin.", "The energy above the hull has no value, since the competing phases weren't searched for spins that no one atom holds, which could lower them too. Nor were the elements, so the formation energy may be too low. The crystal's state without spin lies at least 123 meV per atom above the hull, by our list of measured and predicted phases in the same method, and perhaps much more.", "The magnetic order is undecided, since the lowest states are too close to rank with confidence. The spin density's absolute value adds up to 0.44 μB per formula unit, and the moments within atomic spheres, without their signs, to 0.08. Before it's relaxed, this state lies 3.4 meV per atom below the one without spin, and 3.5 on a finer k-mesh. Another pattern of the spins is too close in energy to rank, so the pattern is in doubt, and with it the bands near the Fermi level. DFT often gives a metal weak moments that the real one lacks, so this one's may not be real.", "The lowest ferrimagnetic state lies 0.3 meV per atom above this one, with the full k-points and before either is relaxed."]}, "run_times": {"relaxation_and_ground_state": ["The learned potential PET-MAD, first guess at the structure, which DFT may not use (22 atoms): 11 s on 4 vCPUs (Intel Xeon).", "r²SCAN single point, 5 runs (22 atoms): from 20 s (4×4×4 k-mesh, light settings) to 41 s (6×6×6 k-mesh) on 4 vCPUs (Intel Xeon), summing to 2.5 min.", "r²SCAN relaxation (22 atoms, 5×5×5 k-mesh, 5 steps): 17 s on 16 vCPUs (Intel Xeon).", "r²SCAN single point, 14 runs: from 31 s (22 atoms, 32 k-points, spin-polarised, light settings) to 4.3 min (22 atoms, 8×8×8 k-mesh, spin-polarised) on 4 vCPUs (Intel Xeon), summing to 31 min.", "r²SCAN single point, 2 runs (44 atoms, spin-polarised): 3.1 min (256 k-points) and 3.5 min (108 k-points) on 16 vCPUs (Intel Xeon).", "r²SCAN single point with band energies (44 atoms, 108 k-points, bands at 19 k-points, spin-polarised): 3.2 min on 16 vCPUs (Intel Xeon).", "Together these used 4.9 vCPU-hours."]}}